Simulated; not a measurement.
{"film": "amorphous GeSe", "guest": "Ir", "charge": "0", "method": "Plane-wave PAW DFT in our DFT code, at Γ, in fixed periodic cells with one added atom of the guest. Many starts were proposed by a learned potential, and r²SCAN found every structure here, with a cutoff of 330 eV, coarse grids and a held total spin. Energies are single points at those structures, with a free spin and the program's search for lower electronic states, in r²SCAN, r²SCAN+rVV10 and PBEsol at 570 eV, and in HSE06 and DD-PBE0 at 510 eV. (The cutoffs are smooth, and the program's warnings quote their upper ends, 10% higher.) Another method may prefer another site, spin or path than r²SCAN's. DD-PBE0 is PBE0 with 1/ε∞ of exact exchange, here 0.11. A full shell with a wide gap was tested for a magnetic state only in r²SCAN. There is no spin–orbit coupling, and no thermal or zero-point term. A cell's highest filled and lowest empty Kohn–Sham levels are given where they lie at the guest, shifted for its images, which can put them outside the gap.", "cells": "The film is modelled by 6 periodic cells, with no surface, which were chosen from 10 for a low energy and a wide gap. First a learned NEP potential quenched them from the melt at a median rate of about 0.5 K/ps under 0.3 GPa, and the learned PET-MAD-S 1.6 annealed those. r²SCAN, in an earlier build of our DFT code, then aged each by keeping whichever of over 100 local disturbances lowered it, and r²SCAN+rVV10 relaxed it to zero stress. This record uses 2 of them.", "check_against_measurements": "This film and charge haven't been checked. In the method's main check, which it missed, singly charged ions' barriers in SiO₂ and As₂Se₃ were about a quarter too low. Six looser comparisons were from 56% too low to 31% too high, and four disputed or doubtful measurements were missed by factors of 2 to 9.", "known_errors": "Cells' barriers scatter by a median 21% of their mean. A missed chain leaves a barrier too high, and a missed site too low. Searched twice as hard from another seed, 11 barriers under 2.8 eV moved by a mean of 7% (37% at worst). Higher ones are usually too high: 11 moved by a mean of 12% (39% at worst), mostly downwards. The RPA, at r²SCAN's structures, differed from 113 full shells' barriers by a mean of 4%, and VASP's r²SCAN from 14 barriers by 1%. In cells four times as large, 9 barriers at charge +1 moved by a mean of 1.4%, and 3 other saddles weren't found again. Real films have rarer and deeper traps, and other defects, than a few small cells do.", "film_alone": {"atoms_in_a_cell": {"Ge": 52, "Se": 52}, "density_g_per_cm3": 4.72, "r²SCAN_permittivity_at_Γ_as_a_median_of_three_cells": {"static": 15.19, "optical": 8.98}, "gap_at_Γ_eV": {"r²SCAN": 0.98, "r²SCAN+rVV10": 0.97, "PBEsol": 0.78, "HSE06": 1.33, "DD-PBE0": 1.3}}, "definitions": "A cell's barrier is the highest top on the lowest chain of hops found that takes the guest from its lowest site to a site at least 10 Å away, and counts from the lowest site. The search, in r²SCAN, pulled the guest from the low sites in many directions, ran elastic bands between some of them, converged the saddles that mattered, and relaxed to both sides of each. The other methods were run only at the first site and r²SCAN's one or two highest tops, so they can miss their own highest. It's that atom's own barrier, with no field and no other defect. The charge is the whole cell's, and the barrier has no correction for its images. The film's strain energy is that of its atoms as they stand, with the guest taken away, over the untouched film. Its lasting change compares the last site with the first, each emptied and relaxed. Two of the film's atoms count as bonded up to 0.33 Å over their covalent radii's sum, unless both are Si, Ge, B or P and they share two or more N, O or C neighbours. A bond is listed as broken or made only if their distance also changes by over 0.5 Å, and a metal's contacts with metals, Si or Ge aren't listed.", "this_charge's_mean_energy_over_the_stablest_at_mid-gap_eV": {"r²SCAN": 0.05, "HSE06": 0.09}, "mean_barrier_eV": {"r²SCAN": 2.69, "r²SCAN+rVV10": 2.7, "PBEsol": 2.44, "HSE06": 2.73, "DD-PBE0": 2.64}, "methods_spread_percent_of_r²SCAN's": 11, "methods_agree_on_the_cells'_order": true, "rates": {"about": "log₁₀ of the rate a second of such a move, from each method's mean barrier, with an assumed prefactor of 10¹³ a second, no field, and the film and the charge unchanged. An error of 0.2 eV is 1.5 powers of ten at 400 °C.", "100 °C": {"r²SCAN": -23.3, "r²SCAN+rVV10": -23.5, "PBEsol": -20.0, "HSE06": -23.9, "DD-PBE0": -22.7, "r²SCAN's_slowest_and_fastest_cells": [-23.4, -23.4]}, "400 °C": {"r²SCAN": -7.1, "r²SCAN+rVV10": -7.2, "PBEsol": -5.3, "HSE06": -7.4, "DD-PBE0": -6.8, "r²SCAN's_slowest_and_fastest_cells": [-7.2, -7.2]}}, "by_cell": {"cell 1": {"search": "6 paths that a learned potential proposed, 454 pulls (180 of them drawing together atoms of the film that had lost a bond) and 25 bands met 364 sites and 62 converged saddles, in 30,427 force calls, of which the last 4,617 gained little or nothing.", "barrier_eV": {"r²SCAN": 2.69, "r²SCAN+rVV10": 2.69, "PBEsol": 2.59, "HSE06": 2.84, "DD-PBE0": 2.8}, "r²SCAN": {"lowest_site": {"film's_bonds_changed": {"broken": {"Ge–Se": 2}, "made": {"Ge–Se": 2}}, "neighbours_Å": "Ge 2.40, Ge 2.44, Ge 2.44, Ge 2.45, Se 2.58, Se 2.75", "guest's_Bader_charge_e": -0.47, "cell's_moment_μB": 1.0, "guest's_Hirshfeld_moment_μB": 0.01, "film's_strain_energy_eV": 2.68, "atoms_within_3.6_Å_of_the_guest_xyz": "Ge -0.67 0.05 -2.31; Ge 0.49 -0.15 2.39; Ge -0.70 -2.31 -0.40; Ge -2.21 0.85 0.61; Se 2.41 -0.83 -0.38; Se 0.78 2.63 -0.06"}, "highest_top": {"distance_from_the_lowest_site_Å": 8.8, "film's_bonds_changed_since_then": {"broken": {"Ge–Se": 4}, "made": {"Ge–Se": 3}}, "neighbours_Å": "Ge 2.38, Se 2.40, Se 2.42, Ge 2.44, Ge 2.61", "guest's_Bader_charge_e": -0.35, "cell's_moment_μB": 1.0, "guest's_Hirshfeld_moment_μB": 0.24, "film's_strain_energy_eV": 2.3, "atoms_within_3.6_Å_of_the_guest_xyz": "Ge -0.29 -2.34 -0.34; Se -1.92 0.37 1.39; Se 2.40 0.19 -0.21; Ge -1.78 0.66 -1.52; Ge 0.64 1.22 2.21; Ge -0.16 3.29 1.09"}, "hops": [{"top_eV": 2.5, "top_is": "the highest point of a pull or a band, as no saddle converged", "neighbours_at_the_top_Å": "Ge 2.34, Ge 2.37, Ge 2.40, Ge 2.43, Se 3.06", "next_site_eV": 0.41, "neighbours_there_Å": "Ge 2.37, Ge 2.43, Ge 2.44, Ge 2.45, Se 2.55, Se 3.00", "guest_moves_Å": 0.1, "film's_largest_move_Å": 1.1}, {"top_eV": 1.76, "neighbours_at_the_top_Å": "Ge 2.31, Ge 2.38, Ge 2.39, Se 2.46, Se 2.75", "next_site_eV": 0.37, "neighbours_there_Å": "Ge 2.35, Ge 2.38, Ge 2.40, Ge 2.42, Se 2.53", "guest_moves_Å": 0.2, "film's_largest_move_Å": 0.9, "lesser_sites_passed": 2}, {"top_eV": 2.59, "top_is": "the highest point of a pull or a band, as no saddle converged", "neighbours_at_the_top_Å": "Ge 2.37, Ge 2.37, Se 2.47, Se 2.48, Ge 2.86", "next_site_eV": 1.13, "neighbours_there_Å": "Ge 2.32, Ge 2.42, Se 2.48, Se 2.51, Se 2.52", "guest_moves_Å": 2.1, "film's_largest_move_Å": 1.7, "lesser_sites_passed": 16}, {"top_eV": 2.49, "top_is": "the highest point of a pull or a band, as no saddle converged", "neighbours_at_the_top_Å": "Ge 2.38, Se 2.38, Ge 2.44, Se 2.56", "next_site_eV": 1.22, "neighbours_there_Å": "Ge 2.32, Se 2.38, Se 2.50, Ge 2.51, Se 2.53", "guest_moves_Å": 1.7, "film's_largest_move_Å": 1.6, "lesser_sites_passed": 2}, {"top_eV": 2.4, "top_is": "the highest point of a pull or a band, as no saddle converged", "neighbours_at_the_top_Å": "Ge 2.39, Ge 2.46, Se 2.50, Ge 2.53, Se 2.54, Se 2.68", "next_site_eV": 0.87, "neighbours_there_Å": "Ge 2.40, Ge 2.41, Se 2.49, Se 2.53, Se 2.55, Se 2.59", "guest_moves_Å": 3.0, "film's_largest_move_Å": 1.3, "lesser_sites_passed": 9}, {"top_eV": 2.69, "top_is": "the highest point of a pull or a band, as no saddle converged", "neighbours_at_the_top_Å": "Ge 2.38, Se 2.40, Se 2.42, Ge 2.44, Ge 2.61", "next_site_eV": 1.17, "neighbours_there_Å": "Ge 2.39, Ge 2.40, Se 2.44, Se 2.54, Se 2.56, Se 2.70", "guest_moves_Å": 7.9, "film's_largest_move_Å": 1.4, "lesser_sites_passed": 14}], "film's_bonds_changed_at_the_end": {"broken": {"Ge–Se": 3}, "made": {"Ge–Se": 2}}, "lasting_change_in_the_film_eV": -0.17}}, "cell 2": {"search": "7 paths that a learned potential proposed, 287 pulls (118 of them drawing together atoms of the film that had lost a bond) and 8 bands met 305 sites and 39 converged saddles, in 20,932 force calls, of which the last 4,497 gained little or nothing.", "barrier_eV": {"r²SCAN": 2.7, "r²SCAN+rVV10": 2.72, "PBEsol": 2.29, "HSE06": 2.62, "DD-PBE0": 2.48}, "r²SCAN": {"lowest_site": {"film's_bonds_changed": {"broken": {"Ge–Se": 3, "Ge–Ge": 1}, "made": {"Ge–Se": 2}}, "neighbours_Å": "Ge 2.35, Ge 2.42, Ge 2.43, Se 2.57, Se 2.60, Se 2.61", "guest's_Bader_charge_e": -0.4, "cell's_moment_μB": 1.0, "guest's_Hirshfeld_moment_μB": 0.09, "film's_strain_energy_eV": 1.64, "atoms_within_3.6_Å_of_the_guest_xyz": "Ge -0.05 1.64 -1.69; Ge 1.43 -1.10 -1.60; Ge 1.92 1.09 1.01; Se 0.00 -1.58 2.04; Se -2.02 -1.22 -1.07; Se -1.39 1.67 1.44"}, "highest_top": {"distance_from_the_lowest_site_Å": 2.8, "film's_bonds_changed_since_then": {"broken": {"Ge–Ge": 1, "Ge–Se": 4}, "made": {"Ge–Ge": 2, "Ge–Se": 5}}, "neighbours_Å": "Ge 2.27, Ge 2.36, Se 2.45, Se 2.56, Se 2.71, Se 2.93", "guest's_Bader_charge_e": -0.23, "cell's_moment_μB": 1.0, "guest's_Hirshfeld_moment_μB": 0.38, "film's_strain_energy_eV": 2.86, "atoms_within_3.6_Å_of_the_guest_xyz": "Ge -0.71 0.18 2.15; Ge -1.05 -2.04 -0.56; Se 1.23 2.06 -0.51; Se 1.95 -1.50 0.71; Se 0.06 -1.10 -2.48; Se -2.67 1.12 0.44"}, "hops": [{"top_eV": 2.7, "neighbours_at_the_top_Å": "Ge 2.27, Ge 2.36, Se 2.45, Se 2.56, Se 2.71, Se 2.93", "next_site_eV": 1.51, "neighbours_there_Å": "Ge 2.35, Ge 2.40, Se 2.44, Se 2.49, Ge 2.52", "guest_moves_Å": 4.1, "film's_largest_move_Å": 1.3, "lesser_sites_passed": 9}, {"top_eV": 2.12, "neighbours_at_the_top_Å": "Se 2.45, Ge 2.48, Se 2.49, Ge 2.49, Ge 2.54, Ge 2.54", "next_site_eV": 1.46, "neighbours_there_Å": "Ge 2.33, Ge 2.34, Ge 2.42, Se 2.52, Se 2.58", "guest_moves_Å": 2.3, "film's_largest_move_Å": 1.6, "lesser_sites_passed": 4}, {"top_eV": 2.16, "neighbours_at_the_top_Å": "Ge 2.35, Ge 2.37, Se 2.50, Se 2.54, Se 2.56", "next_site_eV": 1.39, "neighbours_there_Å": "Ge 2.38, Ge 2.39, Ge 2.41, Se 2.54, Se 2.60, Se 2.86", "guest_moves_Å": 1.3, "film's_largest_move_Å": 3.3, "lesser_sites_passed": 4}, {"top_eV": 2.3, "neighbours_at_the_top_Å": "Ge 2.34, Se 2.37, Ge 2.41, Se 2.48, Ge 3.06", "next_site_eV": 1.39, "neighbours_there_Å": "Ge 2.39, Se 2.45, Se 2.49, Se 2.58, Ge 2.64, Ge 2.67", "guest_moves_Å": 1.9, "film's_largest_move_Å": 2.0, "lesser_sites_passed": 3}, {"top_eV": 2.43, "top_is": "the highest point of a pull or a band, as no saddle converged", "neighbours_at_the_top_Å": "Ge 2.38, Se 2.38, Ge 2.42, Se 2.56, Se 2.91", "next_site_eV": 1.31, "neighbours_there_Å": "Ge 2.36, Se 2.46, Se 2.53, Ge 2.62, Se 2.64, Ge 2.67", "guest_moves_Å": 0.3, "film's_largest_move_Å": 4.1, "lesser_sites_passed": 4}, {"top_eV": 2.26, "neighbours_at_the_top_Å": "Ge 2.30, Se 2.38, Ge 2.41, Se 2.59, Se 2.78", "next_site_eV": 2.06, "neighbours_there_Å": "Ge 2.30, Se 2.40, Ge 2.43, Se 2.50", "guest_moves_Å": 2.3, "film's_largest_move_Å": 3.1, "lesser_sites_passed": 2}], "film's_bonds_changed_at_the_end": {"broken": {"Ge–Ge": 4, "Ge–Se": 7}, "made": {"Ge–Se": 9, "Ge–Ge": 3}}, "lasting_change_in_the_film_eV": 0.67}}}, "doubts": ["Some of these results are doubtful; see the notes after them."], "notes_on_the_results": {"doubts": ["At the lowest site in cell 1, in r²SCAN, r²SCAN+rVV10, PBEsol, HSE06 and DD-PBE0, much of the spin lies in the film, away from the guest.", "At the highest top in cell 1, the program questions the state or energy in HSE06 and DD-PBE0 (gap_may_close).", "The highest top in cell 1 is the highest point of a pull or a band, as no saddle converged, so it's rough.", "At the highest top in cell 2, the program questions the state or energy in DD-PBE0 (gap_may_close).", "In cell 2 the guest leaves the film damaged, so a lower way probably exists, which may be a collective one."]}, "run_times": ["further relaxations at one charge, in r²SCAN at the searches' cutoff, in our DFT code, 2 runs (105 atoms): 303 to 324 s each on one H100.", "a stretch of the search for hops, in r²SCAN at the searches' cutoff, in our DFT code, 6 runs (105 atoms): 767 to 3,729 s each on one H100.", "searches for saddles and their ends with a learned potential, and not DFT, 4 runs (105 atoms): 196 to 611 s each on one shared H100.", "saddles from proposed paths, in r²SCAN at the searches' cutoff, in our DFT code, 2 runs (105 atoms): 784 to 806 s each on one H100.", "bands that could complete a lower chain, in r²SCAN at the searches' cutoff, in our DFT code, 3 runs (105 atoms): 118 to 146 s each on one H100.", "single points in r²SCAN, with the search for lower states, in our DFT code, 8 runs (104 to 105 atoms): 318 to 2,729 s each on 8 vCPUs (AMD EPYC, AMD EPYC 9755, Intel Xeon 6975P-C).", "single points in r²SCAN, then r²SCAN+rVV10, then PBEsol, with the search for lower states, in our DFT code, 5 runs (105 atoms): 483 to 1,781 s each on 8 vCPUs (AMD EPYC, AMD EPYC 9755).", "single points in HSE06, then DD-PBE0, with the search for lower states, in our DFT code, 5 runs (105 atoms): 39 to 67 s each on one H100.", "relaxations of the film with the guest taken out, in r²SCAN at the searches' cutoff, in our DFT code, 2 runs (104 atoms): 372 to 621 s each on 4 vCPUs (AMD EPYC, AMD EPYC 9755)."]}